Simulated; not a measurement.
{"material": "amorphous Al₀.₇Ga₀.₃O₁.₅ on GaN", "family": "amorphous insulators on GaN and silicon carbide", "design": {"channel": "GaN", "host": "Al", "guest": "Ga", "share": 0.3, "nitrogen": 0}, "what": "one cell of amorphous Al₀.₇Ga₀.₃O₁.₅", "formula": "Al35Ga15O75", "method": "Quenched from the melt with the learned potential PET-MAD, which also gave the vibrations, and relaxed with its cell in r²SCAN (our DFT code). The gap with vibrations is from one snapshot, so its difference from the gap at rest is noisy. A gap is at Γ. It passes over one filled level for every 20 anions, and up to as many empty ones that are spread over fewer than ten atoms. Our DFT code is version 0.2.0, and VASP is version 6.6.1, in our patched build r10. PET-MAD gives forces in two ways, as the gradient of its energy and by a quicker direct prediction, which needn't agree with it. This cell was quenched with the gradient, and the glasses in the method's own check against measurements with the direct forces. The optical permittivity is from r²SCAN in VASP.", "check_against_measurements": {"summary": "Barriers for holes were compared with 18 photoemission values from three groups, mostly of simple oxides on GaN. A change of insulator within one group's values was 0.63 eV off, against 1.03 eV for predicting no change, but among the metal oxides alone it was hardly better than predicting no change. Barriers for electrons failed the same check (1.6 eV off, no better than no change), and oxynitrides, the interface's own dipole and the other properties are unchecked.", "properties": {"barrier for holes": {"bar": "missed, with an error in a change of 0.63 eV, where 0.5 was allowed and predicting no change gives 1.03", "least_change_taken_as_resolved": "0.65 eV"}}, "failed": {"barrier for electrons": "an error in a change of 1.63 eV, against a bar of 0.50 and 1.60 for predicting no change"}}, "known_limit": "Against 12 measured cases on GaN and SiC, ten of this method's conduction edges were within about 0.8 eV, as often high as low. MgO's was about 3 eV too low, and that of an oxide of Al and Ti 1.5 eV too high. So a change in the barrier for electrons between insulators was no better than predicting none.", "caveats": ["By our own rule, a cell is partly crystallised if its cations' strongest Bragg peak is over half a perfect crystal's. Glassy ones have 0.15 to 0.4 of it, and some lie between.", "The hybrid's gaps of these glasses can miss those of real films by about 2 eV either way. Silica's is 9.9 eV against a measured 8.9 (Afanas'ev and Stesmans, 2000), and MgO's barriers on GaN are 2.3 eV for holes and 0.1 for electrons, against a measured 1.2 and 2.8 (Supardan and colleagues, 2019)."], "quench_ps": 13.8, "partly_crystallised": false, "density_g_cm3": 3.689, "optical_permittivity_zz": 2.914, "gap_ev": {"r2scan": 3.662, "hse06": 4.813, "dielectric_dependent_pbe0": 6.499, "dielectric_dependent_pbe0_with_vibrations": 6.28}, "cations": {"Al": {"anions_around": 4.629, "median_bond_angstrom": 1.811}, "Ga": {"anions_around": 4.4, "median_bond_angstrom": 1.889}}, "largest_force_left_ev_angstrom": 0.061, "structure_from_learned_potential": {"lattice_angstrom": [[11.311, 0.0, 0.0], [0.0, 11.311, 0.0], [0.0, 0.0, 11.311]], "sites_fractional": [["O", 0.4548, 0.8337, 0.3091], ["O", 0.992, 0.3753, 0.859], ["O", 0.9084, 0.3484, 0.4347], ["O", 0.9943, 0.0951, 0.4872], ["Al", 0.9661, 0.0786, 0.1279], ["Ga", 0.9067, 0.1894, 0.3993], ["Al", 0.6263, 0.6394, 0.5578], ["Al", 0.8286, 0.4459, 0.1221], ["O", 0.044, 0.1675, 0.7276], ["O", 0.3412, 0.5998, 0.9465], ["Ga", 0.2562, 0.8794, 0.6563], ["Ga", 0.5309, 0.3249, 0.5354], ["Ga", 0.759, 0.9599, 0.2051], ["O", 0.3271, 0.0676, 0.3269], ["O", 0.6328, 0.3548, 0.8211], ["O", 0.7544, 0.0266, 0.5832], ["O", 0.1125, 0.3923, 0.6028], ["Al", 0.523, 0.2795, 0.8982], ["Al", 0.0644, 0.3046, 0.228], ["Al", 0.2205, 0.1177, 0.0504], ["O", 0.3417, 0.7383, 0.6532], ["Al", 0.2653, 0.465, 0.3302], ["Al", 0.7587, 0.187, 0.9845], ["Al", 0.1375, 0.7109, 0.37], ["O", 0.6014, 0.1931, 0.0043], ["Al", 0.3472, 0.6408, 0.5338], ["Al", 0.3293, 0.6874, 0.806], ["Al", 0.3736, 0.6489, 0.0882], ["O", 0.3519, 0.586, 0.228], ["O", 0.937, 0.5558, 0.5045], ["O", 0.6243, 0.1994, 0.5972], ["O", 0.9368, 0.7158, 0.8731], ["O", 0.3043, 0.717, 0.4051], ["Al", 0.0433, 0.0916, 0.8655], ["O", 0.677, 0.4767, 0.5875], ["Ga", 0.2847, 0.4154, 0.6375], ["O", 0.3412, 0.3551, 0.2362], ["O", 0.774, 0.1579, 0.8292], ["Al", 0.3595, 0.0896, 0.4862], ["Ga", 0.673, 0.6755, 0.1359], ["O", 0.6045, 0.9728, 0.7605], ["O", 0.5306, 0.1934, 0.2355], ["O", 0.1035, 0.9437, 0.645], ["Al", 0.6074, 0.4787, 0.7295], ["Al", 0.8101, 0.3659, 0.8309], ["Al", 0.2975, 0.4515, 0.8806], ["Al", 0.8767, 0.653, 0.3897], ["O", 0.5832, 0.6128, 0.2551], ["Ga", 0.6854, 0.5072, 0.328], ["O", 0.8804, 0.8032, 0.4588], ["O", 0.3371, 0.9923, 0.7455], ["O", 0.2585, 0.3228, 0.7743], ["O", 0.8052, 0.338, 0.9892], ["O", 0.2042, 0.7844, 0.8279], ["O", 0.413, 0.3692, 0.9653], ["O", 0.8712, 0.3398, 0.6799], ["O", 0.1386, 0.5558, 0.3508], ["O", 0.3626, 0.1677, 0.0923], ["Al", 0.5156, 0.103, 0.0997], ["O", 0.9839, 0.3975, 0.1274], ["Al", 0.6515, 0.2713, 0.2886], ["Al", 0.6913, 0.0998, 0.7099], ["Ga", 0.8598, 0.8568, 0.8207], ["O", 0.7643, 0.5759, 0.0411], ["O", 0.9727, 0.1828, 0.2476], ["O", 0.4698, 0.9961, 0.9825], ["O", 0.8042, 0.0838, 0.0933], ["Al", 0.9404, 0.7964, 0.1803], ["O", 0.1454, 0.3453, 0.3507], ["O", 0.7045, 0.9344, 0.3751], ["O", 0.717, 0.7813, 0.8589], ["O", 0.8713, 0.8551, 0.665], ["O", 0.4659, 0.4084, 0.6569], ["O", 0.4935, 0.6322, 0.4755], ["Al", 0.3089, 0.3286, 0.0834], ["O", 0.1972, 0.4107, 0.994], ["O", 0.5923, 0.9839, 0.1806], ["O", 0.9855, 0.9451, 0.885], ["Al", 0.5549, 0.947, 0.3298], ["Al", 0.0967, 0.0929, 0.5965], ["O", 0.7267, 0.6297, 0.4379], ["O", 0.8302, 0.5537, 0.2589], ["Al", 0.4682, 0.0099, 0.8238], ["O", 0.3136, 0.8016, 0.079], ["O", 0.2462, 0.1466, 0.5946], ["O", 0.9285, 0.9487, 0.2109], ["O", 0.1841, 0.8471, 0.2878], ["Ga", 0.0017, 0.8322, 0.5688], ["Al", 0.7658, 0.8764, 0.5338], ["Al", 0.0526, 0.3353, 0.9967], ["O", 0.7422, 0.1699, 0.3682], ["Ga", 0.4575, 0.8405, 0.9998], ["Al", 0.1811, 0.8635, 0.1369], ["Al", 0.5958, 0.7924, 0.7507], ["Al", 0.3874, 0.2133, 0.2964], ["O", 0.1324, 0.0071, 0.1048], ["O", 0.3126, 0.9391, 0.5108], ["O", 0.6033, 0.3765, 0.3951], ["Ga", 0.8319, 0.4381, 0.5571], ["Al", 0.3129, 0.8813, 0.3691], ["O", 0.5709, 0.6314, 0.7171], ["O", 0.5187, 0.0384, 0.4514], ["Al", 0.6613, 0.0944, 0.4808], ["O", 0.4535, 0.1683, 0.8127], ["O", 0.307, 0.4909, 0.4899], ["O", 0.1198, 0.7413, 0.5221], ["O", 0.7809, 0.797, 0.1519], ["O", 0.4088, 0.2424, 0.4532], ["Al", 0.4514, 0.6727, 0.3274], ["Ga", 0.0729, 0.7948, 0.9119], ["O", 0.458, 0.8015, 0.8398], ["O", 0.7708, 0.5168, 0.7942], ["O", 0.524, 0.7119, 0.0681], ["Ga", 0.2923, 0.161, 0.7598], ["O", 0.6474, 0.7947, 0.5972], ["O", 0.1989, 0.1123, 0.8964], ["Al", 0.0259, 0.3259, 0.7157], ["Ga", 0.0558, 0.4473, 0.4546], ["Ga", 0.7955, 0.6349, 0.8932], ["O", 0.9925, 0.7128, 0.2957], ["O", 0.0618, 0.7816, 0.0757], ["O", 0.1623, 0.2483, 0.1175], ["O", 0.7152, 0.3754, 0.2014], ["O", 0.2874, 0.5413, 0.7492], ["O", 0.993, 0.1713, 0.9917]]}, "structure_after_r2scan": {"lattice_angstrom": [[11.236, 0.016, 0.05], [0.016, 11.258, -0.24], [0.05, -0.24, 11.358]], "sites_fractional": [["O", 0.4597, 0.8301, 0.3078], ["O", 0.9931, 0.3777, 0.8621], ["O", 0.9143, 0.3514, 0.4354], ["O", 0.0046, 0.0963, 0.4825], ["Al", 0.966, 0.0782, 0.121], ["Ga", 0.9154, 0.1898, 0.3986], ["Al", 0.6217, 0.631, 0.5622], ["Al", 0.8283, 0.4435, 0.1222], ["O", 0.0477, 0.1702, 0.7291], ["O", 0.3452, 0.604, 0.9449], ["Ga", 0.2516, 0.8771, 0.6456], ["Ga", 0.5316, 0.3167, 0.5302], ["Ga", 0.7532, 0.9598, 0.1893], ["O", 0.3595, 0.0464, 0.3113], ["O", 0.6281, 0.3536, 0.8193], ["O", 0.7501, 0.0173, 0.5814], ["O", 0.1132, 0.3935, 0.6043], ["Al", 0.5206, 0.2767, 0.8947], ["Al", 0.0632, 0.3075, 0.2254], ["Al", 0.2294, 0.1175, 0.048], ["O", 0.3422, 0.7395, 0.6545], ["Al", 0.2657, 0.4637, 0.3333], ["Al", 0.7581, 0.1871, 0.9796], ["Al", 0.1365, 0.7126, 0.3701], ["O", 0.5991, 0.193, 0.9994], ["Al", 0.3472, 0.6404, 0.5325], ["Al", 0.3313, 0.6922, 0.8089], ["Al", 0.3788, 0.6558, 0.0863], ["O", 0.3545, 0.5903, 0.2219], ["O", 0.9379, 0.5616, 0.5096], ["O", 0.6253, 0.1949, 0.591], ["O", 0.9368, 0.7138, 0.8819], ["O", 0.3054, 0.7156, 0.4062], ["Al", 0.0469, 0.0916, 0.8631], ["O", 0.6763, 0.4741, 0.5897], ["Ga", 0.2854, 0.4156, 0.6389], ["O", 0.3488, 0.3588, 0.2389], ["O", 0.7717, 0.1641, 0.8224], ["Al", 0.3662, 0.0872, 0.4851], ["Ga", 0.6722, 0.6735, 0.1367], ["O", 0.6062, 0.9717, 0.767], ["O", 0.5453, 0.1725, 0.2378], ["O", 0.1002, 0.9507, 0.6496], ["Al", 0.6045, 0.4751, 0.731], ["Al", 0.8051, 0.36, 0.829], ["Al", 0.2959, 0.4562, 0.8822], ["Al", 0.874, 0.6525, 0.3937], ["O", 0.5862, 0.6085, 0.254], ["Ga", 0.6853, 0.5037, 0.3278], ["O", 0.8702, 0.8072, 0.4692], ["O", 0.3331, 0.991, 0.7348], ["O", 0.2578, 0.3254, 0.7757], ["O", 0.8023, 0.338, 0.987], ["O", 0.2036, 0.7861, 0.8313], ["O", 0.4098, 0.3671, 0.9653], ["O", 0.8738, 0.341, 0.6789], ["O", 0.1374, 0.5563, 0.351], ["O", 0.3648, 0.1762, 0.1091], ["Al", 0.5111, 0.1033, 0.087], ["O", 0.9833, 0.3983, 0.1282], ["Al", 0.6608, 0.2654, 0.2912], ["Al", 0.682, 0.1003, 0.7064], ["Ga", 0.8594, 0.8553, 0.839], ["O", 0.7665, 0.5709, 0.0439], ["O", 0.9736, 0.1842, 0.2431], ["O", 0.4349, 0.0089, 0.9757], ["O", 0.7992, 0.0807, 0.0838], ["Al", 0.9411, 0.7972, 0.1847], ["O", 0.1475, 0.3442, 0.3482], ["O", 0.6839, 0.9658, 0.3368], ["O", 0.7162, 0.778, 0.8692], ["O", 0.8759, 0.8529, 0.6835], ["O", 0.4633, 0.4033, 0.6518], ["O", 0.4934, 0.6292, 0.4741], ["Al", 0.3074, 0.34, 0.086], ["O", 0.1963, 0.4218, 0.9987], ["O", 0.5668, 0.9629, 0.142], ["O", 0.9877, 0.9464, 0.8947], ["Al", 0.5262, 0.9727, 0.3072], ["Al", 0.1023, 0.0964, 0.5952], ["O", 0.7251, 0.6248, 0.4436], ["O", 0.8311, 0.5528, 0.2611], ["Al", 0.4595, 0.9966, 0.8206], ["O", 0.3205, 0.8086, 0.0858], ["O", 0.2521, 0.1521, 0.5925], ["O", 0.9269, 0.9519, 0.2023], ["O", 0.183, 0.8454, 0.2892], ["Ga", 0.9995, 0.8394, 0.5717], ["Al", 0.7675, 0.8643, 0.5717], ["Al", 0.0553, 0.3377, 0.9961], ["O", 0.7513, 0.1775, 0.3785], ["Ga", 0.4712, 0.859, 0.0235], ["Al", 0.1844, 0.8675, 0.1403], ["Al", 0.5936, 0.7854, 0.7649], ["Al", 0.3933, 0.2096, 0.2835], ["O", 0.1386, 0.0109, 0.1051], ["O", 0.2993, 0.9436, 0.502], ["O", 0.5997, 0.3739, 0.3921], ["Ga", 0.835, 0.4407, 0.5608], ["Al", 0.3162, 0.8739, 0.3652], ["O", 0.5604, 0.626, 0.7249], ["O", 0.5176, 0.0313, 0.4614], ["Al", 0.6672, 0.0797, 0.4689], ["O", 0.4561, 0.1629, 0.8059], ["O", 0.3038, 0.491, 0.4912], ["O", 0.1206, 0.7492, 0.5233], ["O", 0.7825, 0.7944, 0.1488], ["O", 0.4069, 0.237, 0.4411], ["Al", 0.4551, 0.6717, 0.3261], ["Ga", 0.075, 0.7923, 0.919], ["O", 0.4588, 0.813, 0.8504], ["O", 0.767, 0.5134, 0.796], ["O", 0.5298, 0.7129, 0.0645], ["Ga", 0.2952, 0.1622, 0.758], ["O", 0.6463, 0.7832, 0.6139], ["O", 0.202, 0.1174, 0.8961], ["Al", 0.0282, 0.3291, 0.718], ["Ga", 0.0581, 0.4495, 0.458], ["Ga", 0.7968, 0.6304, 0.8994], ["O", 0.9884, 0.7188, 0.303], ["O", 0.0653, 0.7807, 0.0813], ["O", 0.1644, 0.2537, 0.1113], ["O", 0.7191, 0.368, 0.2024], ["O", 0.2856, 0.5436, 0.7516], ["O", 0.991, 0.1724, 0.9902]]}, "run_times": ["r²SCAN and HSE06 on the channel's crystal in our DFT code (4 atoms): 11 s on 16 vCPUs (Intel Xeon).", "melt and quench of the insulator on the channel with PET-MAD, 10 runs (302 atoms): 811 to 1,834 s each on 16 vCPUs (AMD EPYC, Intel Xeon).", "r²SCAN relaxation of the stack in our DFT code, 10 runs (392 atoms): 321 to 661 s each on 16 vCPUs (AMD EPYC, Intel Xeon).", "melt, quench and vibrations of the glass with PET-MAD, on its energy's gradient, 6 runs (125 atoms): 5,572 to 5,765 s each on 4 vCPUs (AMD EPYC).", "r²SCAN relaxation of the glass in our DFT code, 6 runs (125 atoms): 160 to 303 s each on 16 vCPUs (AMD EPYC, Intel Xeon).", "levels of the glass in our DFT code, once with HSE06 and twice with dielectric-dependent PBE0, 6 runs (125 atoms): 225 to 389 s each on 16 vCPUs (AMD EPYC, Intel Xeon)."]}